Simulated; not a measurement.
{"formula": "Hf3BN2", "space_group": "Immm", "property": "surface energy and work function", "of": {"face": "(0 1 1)", "termination": "half a plane of Hf, with N at 0.69 Å, Hf at 1.38 Å and B at 2.09 Å beneath it as cut"}, "method": {"name": "r²SCAN on a slab", "program": "dft", "known_error": "In our r²SCAN tests, work functions were 0.2 eV too low on average and up to 0.7 (37 faces of 16 crystals), and five elements' mean surface energies within 21% of measurement; compounds' are untested."}, "notes": ["The surface stress is rough: in our test on one face of a metal, it went from 0.8 to 1.9 N/m with the mesh and the thickness.", "The cut leaves half of one plane on each side, and a face that ends in a whole plane can have very different values.", "The cut breaks 45.0 Hf–Hf (3.25 to 3.27 Å), 22.5 Hf–N (2.30 to 2.31 Å) and 5.6 Hf–B (2.30 Å) bonds per nm², for the two new faces together.", "The slab is bare and stoichiometric. A learned potential (PET-OMat) chose its cut and starting positions, from which r²SCAN relaxed it. A reconstruction may have been missed, and no other thickness was tried.", "The values leave out spin–orbit coupling."], "structure": {"cell": {"a": 3.274, "b": 4.604, "c": 9.823}, "sites": [["Hf", "2a", 0, 0, 0], ["Hf", "4i", 0, 0, 0.3318], ["B", "2d", 0.5, 0, 0.5], ["N", "4j", 0.5, 0, 0.1652]], "relaxed_in": "r²SCAN", "starting_structure": "a calculated one from the Alexandria database", "slab": {"atoms": 48, "thickness_A": 16.7, "surface_cell": {"a": 5.67, "b": 6.55, "gamma": 106.8}}}, "values": {"surface_energy_J_per_m2": 2.67, "work_function_eV": 2.39, "tensile_surface_stress_averaged_over_directions_N_per_m": -0.7, "outer_atoms_move_out_from_slab_middle_A": {"Hf": -0.17}}, "ground_state": {"method": "r²SCAN", "program": "dft", "energy_above_hull_meV_per_atom": 10, "magnetic_order": "none"}, "notes_on_the_results": {"notes": ["Another cut of this face gives 2.62 J/m², as the mean of its two sides."]}, "run_times": {"this_property": ["The learned potential PET-OMat, first guess at the structure, which DFT may not use (6 atoms): 8 s on 4 vCPUs (AMD EPYC).", "The learned potential PET-OMat, screening and relaxations of candidate slabs, 3 runs (at most 112 atoms): from 31 s (1 face) to 2.0 min (14 faces) on 16 vCPUs, summing to 3.1 min.", "r²SCAN relaxation in a fixed cell (30 atoms, 44 k-points, cell with vacuum, 6 steps): 35 s on 16 vCPUs (AMD EPYC).", "r²SCAN single point, 2 runs: 1.7 min (6 atoms, 2,958 k-points) and 2.3 min (30 atoms, 102 k-points, cell with vacuum) on 4 vCPUs (Intel Xeon).", "r²SCAN relaxation in a fixed cell, 3 runs (cell with vacuum): from 16 s (18 atoms, 88 k-points, 4 steps) to 2.2 min (48 atoms, 42 k-points, 5 steps) on 16 vCPUs (AMD EPYC), summing to 3.8 min.", "r²SCAN single point, 6 runs: from 19 s (6 atoms, 2,720 k-points) to 2.9 min (48 atoms, 90 k-points, cell with vacuum) on 16 vCPUs (AMD EPYC), summing to 6.7 min.", "Together these used 4.1 vCPU-hours.", "These runs were for 4 cuts of its faces together."]}}